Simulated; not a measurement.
{"material": "amorphous AlLaO₃ on Si", "family": "amorphous insulators on silicon, germanium and other cubic channels", "design": {"channel": "Si", "host": "Al", "guest": "La", "share": 0.5, "nitrogen": 0}, "what": "one cell of amorphous AlLaO₃", "formula": "Al21La21O63", "method": "Quenched from the melt with the learned potential PET-MAD, which also gave the vibrations, and relaxed with its cell in r²SCAN (our DFT code). The gap with vibrations is from one snapshot, so its difference from the gap at rest is noisy. A gap is at Γ. It passes over one filled level for every 20 anions, and up to as many empty ones that are spread over fewer than ten atoms. The optical permittivity is from r²SCAN in VASP.", "check_against_measurements": {"summary": "This method failed its check, against internal photoemission from one group on 12 channels and photoemission from seven groups on silicon. Between channels, a change in the insulator's conduction edge over the channel's valence edge was 0.68 eV off (root mean square), where 0.5 was allowed and predicting no change gives 0.70. A change of insulator was 0.69 eV off for electrons, against 0.64, and 0.87 for holes, against 0.92. Without silica, both were about twice as far off as predicting no change. Against internal photoemission, the conduction edges of insulators other than silica lay 0.5 eV too low on silicon, on average, and 0.5 eV too high on germanium. Barriers for holes were 0.7 eV too high on average, and Al₂O₃'s and HfO₂'s on silicon 0.9 to 2.3 eV too high. Nine of the alloy channels weren't compared, SiGe among them. The channel's gap, which the barrier for electrons subtracts, is unchecked, as are the density, the permittivity and the bonds.", "properties": {}}, "caveats": ["By our own rule, a cell is partly crystallised if its cations' strongest Bragg peak is over half a perfect crystal's. Glassy ones have 0.15 to 0.4 of it, and some lie between.", "The hybrid's gaps of these glasses can miss those of real films by about 2 eV either way. Silica's is 9.9 eV against a measured 8.9 (Afanas'ev and Stesmans, 2000)."], "quench_ps": 14.7, "partly_crystallised": false, "density_g_cm3": 4.832, "optical_permittivity_zz": 3.422, "gap_ev": {"r2scan": 4.342, "hse06": 5.389, "dielectric_dependent_pbe0": 6.514, "dielectric_dependent_pbe0_with_vibrations": 6.238}, "cations": {"Al": {"anions_around": 4.095, "median_bond_angstrom": 1.767}, "La": {"anions_around": 6.857, "median_bond_angstrom": 2.507}}, "largest_force_left_ev_angstrom": 0.035, "structure_from_learned_potential": {"lattice_angstrom": [[11.56, 0.0, 0.0], [0.0, 11.56, 0.0], [0.0, 0.0, 11.56]], "sites_fractional": [["Al", 0.2164, 0.8864, 0.6679], ["O", 0.6638, 0.0461, 0.4025], ["Al", 0.741, 0.6448, 0.9602], ["La", 0.1912, 0.4033, 0.0824], ["Al", 0.0485, 0.6357, 0.4103], ["La", 0.9, 0.4117, 0.3183], ["O", 0.9225, 0.3839, 0.8664], ["La", 0.4903, 0.3788, 0.6543], ["La", 0.0435, 0.1403, 0.5372], ["O", 0.331, 0.4077, 0.3715], ["La", 0.1832, 0.9319, 0.0543], ["O", 0.446, 0.7426, 0.7424], ["O", 0.5575, 0.8162, 0.5036], ["O", 0.036, 0.3466, 0.6599], ["O", 0.7985, 0.0327, 0.1848], ["O", 0.8476, 0.3182, 0.4962], ["O", 0.8007, 0.1236, 0.7373], ["Al", 0.1157, 0.1631, 0.27], ["O", 0.2887, 0.4835, 0.6908], ["O", 0.2111, 0.2253, 0.1719], ["La", 0.4251, 0.671, 0.0999], ["Al", 0.2359, 0.4829, 0.8343], ["O", 0.8612, 0.2406, 0.0746], ["Al", 0.438, 0.974, 0.236], ["Al", 0.7066, 0.2269, 0.0534], ["O", 0.0317, 0.0724, 0.1769], ["La", 0.9183, 0.8875, 0.2841], ["O", 0.1316, 0.5799, 0.889], ["O", 0.3421, 0.8757, 0.1745], ["O", 0.0594, 0.2728, 0.3614], ["O", 0.965, 0.6117, 0.2864], ["O", 0.0403, 0.1552, 0.8049], ["La", 0.2741, 0.1545, 0.7947], ["O", 0.651, 0.2178, 0.1986], ["Al", 0.1695, 0.7228, 0.8632], ["O", 0.4826, 0.0439, 0.5909], ["La", 0.3596, 0.6528, 0.5942], ["La", 0.6516, 0.6396, 0.4185], ["Al", 0.9189, 0.8564, 0.9272], ["O", 0.4539, 0.2104, 0.7647], ["O", 0.5123, 0.4928, 0.1067], ["O", 0.6929, 0.3551, 0.7055], ["Al", 0.9065, 0.0989, 0.0981], ["Al", 0.3082, 0.551, 0.3205], ["O", 0.7234, 0.9167, 0.6212], ["Al", 0.4553, 0.4218, 0.9855], ["O", 0.7037, 0.4708, 0.3243], ["O", 0.2988, 0.7767, 0.9384], ["Al", 0.0364, 0.3079, 0.8063], ["O", 0.2483, 0.2228, 0.5825], ["O", 0.881, 0.8167, 0.0831], ["O", 0.6199, 0.7068, 0.033], ["O", 0.4068, 0.9595, 0.3832], ["La", 0.6814, 0.9042, 0.0326], ["La", 0.8644, 0.4668, 0.6487], ["O", 0.6578, 0.1105, 0.9731], ["O", 0.7154, 0.3625, 0.9822], ["O", 0.5314, 0.91, 0.881], ["La", 0.7266, 0.1852, 0.548], ["La", 0.6494, 0.7301, 0.7139], ["La", 0.0111, 0.6487, 0.0985], ["O", 0.8406, 0.557, 0.0314], ["O", 0.9424, 0.92, 0.7847], ["O", 0.037, 0.7824, 0.442], ["La", 0.2151, 0.8656, 0.3643], ["Al", 0.8754, 0.4013, 0.0112], ["O", 0.3148, 0.8503, 0.5548], ["O", 0.7853, 0.6513, 0.5875], ["O", 0.2058, 0.6141, 0.4197], ["O", 0.7153, 0.5626, 0.831], ["O", 0.4437, 0.6213, 0.3182], ["Al", 0.9163, 0.067, 0.8163], ["O", 0.3332, 0.5052, 0.9503], ["Al", 0.6686, 0.0743, 0.2535], ["Al", 0.4482, 0.9168, 0.5228], ["O", 0.0004, 0.5157, 0.4902], ["Al", 0.6821, 0.9098, 0.4743], ["O", 0.1754, 0.3435, 0.8665], ["Al", 0.6739, 0.4169, 0.8459], ["O", 0.9032, 0.0183, 0.9673], ["O", 0.1097, 0.9685, 0.6076], ["O", 0.5814, 0.9594, 0.1984], ["La", 0.1714, 0.4042, 0.5211], ["O", 0.1016, 0.8251, 0.2035], ["O", 0.5448, 0.2802, 0.4792], ["La", 0.9215, 0.8527, 0.5987], ["O", 0.0638, 0.8002, 0.9423], ["O", 0.54, 0.5719, 0.5844], ["O", 0.4149, 0.1237, 0.2263], ["O", 0.3005, 0.9495, 0.7777], ["La", 0.5974, 0.0748, 0.7816], ["O", 0.5246, 0.4196, 0.8543], ["O", 0.1801, 0.7472, 0.7151], ["Al", 0.3405, 0.1753, 0.106], ["O", 0.1772, 0.0671, 0.3714], ["O", 0.9074, 0.0164, 0.4713], ["Al", 0.3987, 0.8475, 0.8406], ["O", 0.3969, 0.3021, 0.054], ["O", 0.7633, 0.814, 0.3892], ["O", 0.2467, 0.5691, 0.182], ["La", 0.5374, 0.3802, 0.2719], ["O", 0.7916, 0.774, 0.8834], ["O", 0.298, 0.085, 0.9934], ["La", 0.3814, 0.1624, 0.4445], ["O", 0.995, 0.4239, 0.1137]]}, "structure_after_r2scan": {"lattice_angstrom": [[11.635, 0.045, 0.042], [0.045, 11.673, -0.115], [0.042, -0.115, 11.366]], "sites_fractional": [["Al", 0.2072, 0.8785, 0.6684], ["O", 0.6508, 0.0489, 0.4048], ["Al", 0.7469, 0.6465, 0.9581], ["La", 0.1945, 0.4, 0.0844], ["Al", 0.0464, 0.6371, 0.413], ["La", 0.9017, 0.4135, 0.3155], ["O", 0.9256, 0.3811, 0.8648], ["La", 0.496, 0.3815, 0.6543], ["La", 0.0472, 0.1398, 0.5416], ["O", 0.3332, 0.4176, 0.3722], ["La", 0.185, 0.9332, 0.0539], ["O", 0.442, 0.7436, 0.739], ["O", 0.5533, 0.8168, 0.5047], ["O", 0.0364, 0.3435, 0.6561], ["O", 0.7942, 0.0359, 0.1861], ["O", 0.848, 0.3245, 0.4934], ["O", 0.8125, 0.1214, 0.7322], ["Al", 0.1171, 0.1654, 0.2706], ["O", 0.2927, 0.4819, 0.6888], ["O", 0.2144, 0.224, 0.1723], ["La", 0.4251, 0.6694, 0.0981], ["Al", 0.2387, 0.479, 0.8342], ["O", 0.8614, 0.2427, 0.0827], ["Al", 0.4351, 0.9685, 0.2369], ["Al", 0.7087, 0.2284, 0.0543], ["O", 0.0295, 0.076, 0.1798], ["La", 0.9136, 0.8915, 0.282], ["O", 0.1366, 0.578, 0.8925], ["O", 0.339, 0.8732, 0.1732], ["O", 0.0635, 0.2775, 0.3634], ["O", 0.9662, 0.6082, 0.2863], ["O", 0.0468, 0.1532, 0.7997], ["La", 0.2838, 0.1499, 0.7894], ["O", 0.6464, 0.2174, 0.1994], ["Al", 0.1712, 0.7193, 0.8635], ["O", 0.4622, 0.0358, 0.6033], ["La", 0.3593, 0.6479, 0.588], ["La", 0.654, 0.6451, 0.4158], ["Al", 0.9221, 0.8563, 0.9269], ["O", 0.461, 0.2129, 0.7629], ["O", 0.5113, 0.4929, 0.1113], ["O", 0.6979, 0.3524, 0.7047], ["Al", 0.9046, 0.101, 0.1015], ["Al", 0.3064, 0.5576, 0.3194], ["O", 0.7094, 0.926, 0.6258], ["Al", 0.4581, 0.4178, 0.9889], ["O", 0.7046, 0.4731, 0.3265], ["O", 0.2997, 0.7738, 0.9383], ["Al", 0.0405, 0.3051, 0.8037], ["O", 0.2498, 0.2234, 0.5828], ["O", 0.8778, 0.8185, 0.0821], ["O", 0.6206, 0.7086, 0.0241], ["O", 0.4025, 0.9543, 0.3859], ["La", 0.6805, 0.905, 0.0275], ["La", 0.8661, 0.4692, 0.6486], ["O", 0.6656, 0.1104, 0.9704], ["O", 0.7207, 0.3629, 0.9846], ["O", 0.5279, 0.9126, 0.876], ["La", 0.7388, 0.1866, 0.5463], ["La", 0.6434, 0.7276, 0.7163], ["La", 0.0147, 0.6487, 0.0977], ["O", 0.8435, 0.5581, 0.0313], ["O", 0.9491, 0.919, 0.7834], ["O", 0.0269, 0.783, 0.4421], ["La", 0.2055, 0.8696, 0.3705], ["Al", 0.8781, 0.4026, 0.0112], ["O", 0.3087, 0.8412, 0.5551], ["O", 0.7851, 0.659, 0.587], ["O", 0.2023, 0.6184, 0.4208], ["O", 0.7216, 0.5602, 0.8283], ["O", 0.4392, 0.6295, 0.3202], ["Al", 0.9238, 0.0661, 0.8163], ["O", 0.3358, 0.4973, 0.9514], ["Al", 0.6606, 0.0748, 0.2527], ["Al", 0.4385, 0.91, 0.5274], ["O", 0.0014, 0.5186, 0.4936], ["Al", 0.6704, 0.9149, 0.4761], ["O", 0.1783, 0.3413, 0.864], ["Al", 0.6793, 0.4167, 0.8473], ["O", 0.9082, 0.0191, 0.9683], ["O", 0.1097, 0.9622, 0.5967], ["O", 0.5789, 0.9557, 0.1973], ["La", 0.1719, 0.403, 0.5171], ["O", 0.0972, 0.8274, 0.2034], ["O", 0.5444, 0.2786, 0.4787], ["La", 0.908, 0.8585, 0.5956], ["O", 0.065, 0.7983, 0.9429], ["O", 0.5445, 0.5731, 0.5814], ["O", 0.4147, 0.1174, 0.2286], ["O", 0.2878, 0.9432, 0.7819], ["La", 0.602, 0.0733, 0.7767], ["O", 0.5318, 0.4214, 0.8579], ["O", 0.175, 0.7404, 0.7131], ["Al", 0.3449, 0.1736, 0.1072], ["O", 0.1765, 0.0692, 0.3712], ["O", 0.8998, 0.0275, 0.4732], ["Al", 0.395, 0.8491, 0.8395], ["O", 0.4036, 0.2986, 0.0581], ["O", 0.7595, 0.8228, 0.3918], ["O", 0.2443, 0.571, 0.1797], ["La", 0.5377, 0.3821, 0.279], ["O", 0.7962, 0.7738, 0.8788], ["O", 0.3019, 0.083, 0.9926], ["La", 0.387, 0.1557, 0.4502], ["O", 0.9988, 0.4237, 0.1109]]}, "run_times": ["r²SCAN and HSE06 on the channel's crystal in our DFT code (8 atoms): 26 s on 16 vCPUs (Intel Xeon).", "melt, quench and vibrations of the glass with PET-MAD, 6 runs (105 atoms): 854 to 948 s each on 4 vCPUs (Intel Xeon).", "r²SCAN relaxation of the glass in our DFT code, 6 runs (105 atoms): 147 to 746 s each on 16 vCPUs (AMD EPYC, Intel Xeon).", "levels of the glass in our DFT code, once with HSE06 and twice with dielectric-dependent PBE0, 6 runs (105 atoms): 318 to 396 s each on 16 vCPUs (AMD EPYC, Intel Xeon).", "melt and quench of the insulator on the channel with PET-MAD, 10 runs (219 atoms): 588 to 718 s each on 16 vCPUs (Intel Xeon).", "r²SCAN relaxation of the stack in our DFT code, 10 runs (219 atoms): 97 to 202 s each on 16 vCPUs (AMD EPYC, Intel Xeon)."]}